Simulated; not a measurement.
{"formula": "GaCl3", "space_group": "C2/m", "property": "relaxed structure and ground state", "method": {"name": "B3LYP", "program": "dft", "in_general": "The crystal is relaxed with density functional theory in a plane-wave PAW code, using B3LYP, a hybrid functional that was fitted to molecules, with a fifth of exact exchange, with spin. DFT starts from a learned potential's guess (PET-MAD or PET-OMat) where that lies near the starting structure, and from the starting structure too where the guess goes far. A few collinear magnetic orders are tried wherever a moment survives, and the relaxation keeps the starting symmetry unless such an order lowers it. All this is at 0 K, for perfectly ordered crystals, without zero-point energy, spin–orbit coupling, a Hubbard U or long-range dispersion forces. Here r²SCAN relaxes each crystal first and searches its magnetic orders. B3LYP then relaxes it again on a coarser k-mesh, and its energy is corrected to the usual mesh by the change that r²SCAN shows between the two. In HSE06, where we tested it, that leaves an error of about 2 meV per atom in an insulator, and up to 20 in a metal. Where both functionals give a crystal no moments and a gap of over 0.15 eV, and r²SCAN shows that the coarser mesh displaces its structure, that is corrected in the same way."}, "caution": "Some of these results are doubtful; see the notes after them.", "values": {"volume_Å3_per_atom": 92.43, "density_g_per_cm3": 0.79, "formation_energy_eV_per_atom": -1.253, "band_gap_eV": 6.39, "least_direct_gap_eV": 6.39, "magnetic_order": "none"}, "structure": {"cell": {"a": 18.037, "b": 11.133, "c": 10.462, "beta": 135.26}, "sites": [["Ga", "4i", 0.1285, 0, 0.186], ["Cl", "4g", 0, 0.1489, 0], ["Cl", "4i", 0.1807, 0, 0.4433], ["Cl", "4i", 0.2346, 0, 0.1587]], "relaxed_in": "B3LYP", "starting_structure": "a measured one from the Crystallography Open Database", "before_relaxation": {"space_group": "C2/m", "cell": {"a": 11.948, "b": 6.855, "c": 7.05, "beta": 125.69}, "sites": [["Ga", "4i", 0.1587, 0, 0.23], ["Cl", "4g", 0, 0.2369, 0], ["Cl", "4i", 0.1924, 0, 0.5591], ["Cl", "4i", 0.3213, 0, 0.1953]]}}, "measured": ["The calculation began from the structure of COD 8103997 (Zeitschrift für Kristallographie 219, 88, 2004)."], "notes_on_the_results": {"notes": ["Relaxed GaCl₃: space group C2/m, 8 atoms in the primitive cell, 92.43 Å³ per atom, 0.79 g/cm³", "Neighbours: Ga has 4 Cl (2 at 2.13 and 2 at 2.35 Å) [GaCl₄, with angles of 90, 110 and 123°]. Cl1 has 2 Ga at 2.35 Å (90° apart). Cl2 has 1 Ga at 2.13 Å. Cl3 has 1 Ga at 2.13 Å. The shortest Ga–Ga distance is 3.32 Å.", "The strongest bonds, judged by their lengths, form separate Ga₂Cl₆ groups, and the shortest contact between those is Cl–Cl at 5.87 Å.", "Formation energy: −1.253 eV per atom, from α-Ga (space group Cmce) and Cl₂ molecules.", "Magnetism: no moments.", "r²SCAN had relaxed the crystal to 31.04 Å³ per atom.", "Band gap (B3LYP): 6.39 eV, direct, at Γ. On this structure r²SCAN's gap is 5.32 eV, and direct."], "on_the_method": {"caveats": ["Its layers, chains or molecules are all but unbound in this functional, so its volume probably depends on where the relaxation stopped."]}}, "run_times": {"this_calculation": ["r²SCAN single point, 3 runs (8 atoms): from 5 s (48 k-points, spin-polarised) to 10 s (60 k-points) on 4 vCPUs (AMD EPYC), summing to 20 s.", "r²SCAN relaxation (8 atoms, 48 k-points, 7 steps): 8 s on 4 vCPUs (AMD EPYC).", "r²SCAN relaxation (8 atoms, 162 k-points, 2 steps): 11 s on 16 vCPUs (Intel Xeon).", "B3LYP relaxation, 2 runs (8 atoms): 9 s (4 k-points, 2 steps) and 79 s (16 k-points, 20 steps) on 16 vCPUs (AMD EPYC).", "r²SCAN single point with band energies (8 atoms, 16 k-points, bands at 45 k-points): 6 s on 16 vCPUs (AMD EPYC).", "r²SCAN single point with band energies, 2 runs (8 atoms, 16 k-points): 7 s (bands at 6 k-points) and 10 s (bands at 22 k-points) on 4 vCPUs (AMD EPYC).", "B3LYP single point with band energies (8 atoms, 9 k-points, bands at 1 k-point): 11 s on 16 vCPUs (AMD EPYC).", "Together these used 34 vCPU-minutes."]}}